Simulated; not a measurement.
{"formula": "Ti6ZnAl5", "space_group": "Cmmm", "property": "plasma frequency and Fermi velocity", "method": {"name": "r²SCAN", "program": "The DFT code and BoltzTraP2 26.3.1", "known_error": "In our tests on 28 metals, its plasma frequencies missed the measured ones by 13% in the median and were mostly too high, most of all in the magnets Fe and FeSn, at 1.7 and 2.6 times the measured."}, "notes": ["BoltzTraP2 interpolated the bands from 3136 irreducible k-points. The sums over the Fermi surface are at 300 K, without spin–orbit coupling, averaged over magnetic domains. The plasma frequency is Drude's, unscreened. All electrons are taken to have one mean free path λ, which isn't calculated. Correlations that make electrons heavier are left out.", "These are the figures of the magnetic order that is given, and can change much with that order.", "The remaining notes are on the crystal's structure and ground state.", "r²SCAN can give a metal moments that are too large, or that the real one lacks, and can choose the wrong order."], "caution": "The crystal's structure or ground state is in some doubt; see the notes after the results.", "structure": {"cell": {"a": 3.939, "b": 11.859, "c": 8.23}, "sites": [["Ti", "4k", 0, 0, 0.2508], ["Ti", "8n", 0, 0.3333, 0.248], ["Zn", "2b", 0.5, 0, 0], ["Al", "2c", 0.5, 0, 0.5], ["Al", "4i", 0, 0.1651, 0], ["Al", "4j", 0, 0.1672, 0.5]], "relaxed_in": "r²SCAN", "starting_structure": "a calculated one from the Alexandria database"}, "values": {"plasma_frequency_eV": 2.87, "rms_fermi_velocity_1e5_m_per_s": 3.44, "resistivity_times_mean_free_path_1e-16_ohm_m2": 22.4, "lowest_plasma_frequency_eV": 2.51, "highest_plasma_frequency_eV": 3.05, "resistivity_times_mean_free_path_along_best_axis_1e-16_ohm_m2": 20.0, "resistivity_times_mean_free_path_along_worst_axis_1e-16_ohm_m2": 26.7}, "ground_state": {"method": "r²SCAN", "program": "dft", "energy_above_hull_meV_per_atom": 3, "magnetic_order": "antiferromagnetic", "kind_of_order_is_decided_in_this_method": false}, "notes_on_the_results": {"notes": ["The plasma frequency is 3.05 eV along a, 3.02 along b and 2.51 along c, with a root mean square of 2.87. On their own k-mesh, these sums have 0.43 states per eV and atom at the Fermi level.", "The resistivity times λ is 20.0 × 10⁻¹⁶ Ω m² along a, 21.5 along b and 26.7 along c, with a harmonic mean of 22.4.", "The remaining notes are on the crystal's structure and ground state.", "The magnetic order is undecided, since the lowest states are too close to rank with confidence.", "In its magnetic order, a distortion strains the crystal by up to 0.4% and shifts atoms by up to 0.01 Å, which is averaged out in the structure that is given."]}, "run_times": {"this_property": ["r²SCAN single point with band energies, 17 runs (24 atoms, 288 k-points, spin-polarised): from 56 s (bands at 66 k-points) to 2.8 min (bands at 448 k-points) on 16 vCPUs (AMD EPYC), summing to 33 min.", "BoltzTraP2, band interpolation and Boltzmann transport, 5 runs (24 atoms, 28 bands): from 5 s (66 irreducible k-points) to 62 s (3,136 irreducible k-points) on 4 vCPUs (AMD EPYC), summing to 89 s.", "Together these used 8.9 vCPU-hours."]}}